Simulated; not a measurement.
{"formula": "Mg4MnTe5", "space_group": "I-4", "property": "effective masses", "method": {"name": "r²SCAN+rVV10 without spin–orbit coupling or phonons, as the bare bands' conductivity masses, averaged over each edge's carriers at 300 K", "program": "The DFT code and BoltzTraP2 26.3.1", "known_error": "We have no test on magnets, whose masses depend strongly on the functional."}, "notes": ["A carrier's mass is the harmonic mean over directions.", "The distance to the next band is the least at one k-point, among the states within 0.1 eV of the edge.", "Spin–orbit coupling on its heavy atoms can change the masses markedly.", "Spin–orbit coupling splits a degenerate valence top, and can make the holes' density-of-states mass lighter.", "The moments are held in their order, which a real crystal may have lost at 300 K. Another order, even of nearly the same energy, can halve or double a heavy mass.", "The remaining notes are on the crystal's structure and ground state.", "Without a U, the gap in r²SCAN+rVV10 of a compound with moments on an open d shell can be several times too narrow.", "With spin–orbit coupling a gap in r²SCAN+rVV10 is usually too narrow, so it needn't be nearer the real one than the gap without.", "r²SCAN+rVV10 can choose the wrong magnetic order, or give one to a crystal that really has none."], "caution": "The crystal's structure or ground state is in some doubt; see the notes after the results.", "structure": {"cell": {"a": 10.139, "c": 6.414}, "sites": [["Mg", "8g", 0.1003, 0.299, 0.4995], ["Mn", "2a", 0, 0, 0], ["Te", "2c", 0, 0.5, 0.25], ["Te", "8g", 0.0981, 0.8026, 0.7545]], "relaxed_in": "r²SCAN+rVV10", "starting_structure": "a calculated one, made by putting other elements into a structure from the Materials Project or the Crystallography Open Database and relaxing it with the learned potential PET-OMat"}, "values": {"electron_mass_mₑ": 1.7, "electron_masses_by_direction_mₑ": {"in the ab plane": 1.5, "along c": 2.0}, "electron_density_of_states_mass_mₑ": 1.7, "effective_density_of_conduction_states_at_300_K_per_cm3": 5.7e+19, "distance_to_the_next_conduction_band_of_its_spin_eV": 0.0, "hole_mass_mₑ": 1.7, "hole_masses_by_direction_mₑ": {"in the ab plane": 2.0, "along c": 1.3}, "hole_density_of_states_mass_mₑ": 4.4, "effective_density_of_valence_states_at_300_K_per_cm3": 2.3e+20, "distance_to_the_next_valence_band_of_its_spin_eV": 0.0}, "ground_state": {"method": "r²SCAN+rVV10", "program": "dft", "energy_above_hull_meV_per_atom": 11, "magnetic_order": "antiferromagnetic"}, "notes_on_the_results": {"notes": ["Two bands of one spin meet at the valence top.", "The magnetic cell is twice as large as the crystal's primitive cell. That folds the bands, so the next band can be the same one, brought from another wavevector.", "The remaining notes are on the crystal's structure and ground state.", "The ground state's band edges weren't searched for again with spin–orbit coupling, so its gap with that may be too wide."]}, "run_times": {"this_property": ["r²SCAN+rVV10 single point with band energies, 7 runs (20 atoms, 80 k-points, spin-polarised): from 30 s (bands at 18 k-points) to 4.2 min (bands at 320 k-points) on 16 vCPUs (AMD EPYC), summing to 19 min.", "BoltzTraP2, band interpolation and Boltzmann transport (20 atoms, 20 bands, 499 irreducible k-points): 12 s on 4 vCPUs (Intel Xeon).", "Together these used 5.0 vCPU-hours."]}}